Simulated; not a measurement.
{"formula": "Li7Ni5O12", "space_group": "C2", "property": "orbital make-up of the electronic states", "method": {"name": "r²SCAN+U (U = 2.4 eV on Ni), with Löwdin's projections of the states", "program": "our DFT code", "known_error": "In our tests on eleven compounds of Cr to Ni, VASP's U, which acts on other orbitals than our DFT code's, gave the d states 1 to 9 points more of the valence edge, in one made the lowest empty state another band's, and moved the d states' centre up by up to 0.4 eV and the anion's p down by up to 0.6 in the five where those were compared, while another choice of orbitals often changes a share by 10 to 60% of itself."}, "notes": ["Our DFT code projects the states on free atoms' orbitals, made orthogonal by Löwdin's method, and our own script averages over energy, so counts and shares are approximate.", "A shell's centre is the mean energy of the middle 80% of its filled states, over all its element's atoms, and its marks are the means around their 10% and 90% points. Its count includes its share of the bonds, so a formally empty shell has one too.", "What a shell has below the lowest energy that is counted, as in the 2s bands of N, O and F, is left out, so its count can be short.", "Energies are from the valence-band top, and states are counted down to −12 eV. A shell may have gaps between its marks, so its centre is a mean and needn't be a level. Weight in a distant band can pull a mark far out, and the centre too.", "The U lowers the filled states of the shell that it acts on and raises the empty ones, so these figures depend on its size.", "The shares of the highest filled and the lowest empty state are means over any states that are degenerate with them. Those within 0.3 eV can differ, since a flatter band nearby can outweigh that state.", "The rest of the states lies in shells that aren't named, such as most elements' outer s, or in no orbital, as between the atoms. Most metals' empty p shells aren't projected on, so their neighbours' counts and shares take in part of that weight.", "The remaining notes are on the crystal's structure and ground state.", "In our tests on oxides of divalent Mn or Ni, the gap in r²SCAN with a U was mostly too narrow, by up to 1.8 eV.", "r²SCAN+U can choose the wrong magnetic order, or give one to a crystal that really has none."], "caution": "The crystal's structure or ground state is in some doubt; see the notes after the results.", "values": {"filled_shells": {"Ni 3d": {"electrons_per_atom": 8.0, "centre_eV": -3.9, "lower_mark_eV": -6.2, "upper_mark_eV": -1.4}, "O 2p": {"electrons_per_atom": 5.1, "centre_eV": -3.37, "lower_mark_eV": -6.1, "upper_mark_eV": -1.2}}, "shares_within_0.3_eV_of_the_valence_band_top_percent": {"O 2p": 67, "Ni 3d": 30, "the rest": 3}, "shares_within_0.3_eV_of_the_conduction_band_bottom_percent": {"O 2p": 49, "Ni 3d": 45, "the rest": 5}, "shares_of_the_highest_filled_state_percent": {"O 2p": 68, "Ni 3d": 30, "the rest": 2}, "shares_of_the_lowest_empty_state_percent": {"O 2p": 48, "Ni 3d": 46, "the rest": 6}}, "structure": {"cell": {"a": 4.886, "b": 8.528, "c": 9.516, "beta": 100}, "sites": [["Li", "2a", 0, 0, 0], ["Li", "4c", 0.2439, 0.0046, 0.7534], ["Li", "4c", 0.244, 0.8334, 0.2464], ["Li", "4c", 0.2451, 0.1633, 0.247], ["Ni", "2a", 0, 0.3335, 0], ["Ni", "2a", 0, 0.6667, 0], ["Ni", "2b", 0, 0.1636, 0.5], ["Ni", "2b", 0, 0.4995, 0.5], ["Ni", "2b", 0, 0.829, 0.5], ["O", "4c", 0.1034, 0.4998, 0.8892], ["O", "4c", 0.1128, 0.0068, 0.3841], ["O", "4c", 0.142, 0.3196, 0.3912], ["O", "4c", 0.1415, 0.1802, 0.8907], ["O", "4c", 0.1416, 0.8202, 0.8897], ["O", "4c", 0.1497, 0.6686, 0.3837]], "relaxed_in": "r²SCAN+U (U = 2.4 eV on Ni)", "starting_structure": "a calculated one from the Alexandria database"}, "ground_state": {"method": "r²SCAN+U", "program": "our DFT code", "energy_above_hull_meV_per_atom": 7, "magnetic_order": "antiferromagnetic"}, "notes_on_the_results": {"notes": ["The remaining notes are on the crystal's structure and ground state.", "The electrons with a U may settle in several states, and this is the lowest that a search found in this cell."]}, "run_times": {"this_property": ["Our DFT code, r²SCAN+U single point with density of states (48 atoms, 72 k-points, 504-point k-mesh for the density of states, spin-polarised): 17 min on 16 vCPUs (Intel Xeon)."]}}